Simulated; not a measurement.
{"formula": "CaTeSe2", "space_group": "P4/mmm", "property": "Bader charges", "method": {"name": "r²SCAN+rVV10, with Bader's analysis of the density", "program": "our DFT code", "known_error": "In our tests on over 100 crystals, our DFT code's and VASP's mean charges of an element differed by 0.01 e in the median, and by about 0.3 e at most, in perchlorates, where our DFT code's match a calculation with all the electrons."}, "notes": ["Sites are numbered by element in the order of the structure's list, and are given only where an element's atoms differ by 0.05 e or more.", "A Bader charge is not an oxidation state: in a salt it's usually smaller, and in an alloy it also counts how the atoms share the space.", "Our own script averages the atoms' charges, and gives any maximum of the density on a bond between two like atoms of a non-metal or metalloid to those atoms.", "Electrons between the atoms, as in an electride, count as an atom's unless the density has a maximum there.", "The values leave out spin–orbit coupling."], "structure": {"cell": {"a": 4.212, "c": 6.015}, "sites": [["Ca", "1a", 0, 0, 0], ["Te", "1d", 0.5, 0.5, 0.5], ["Se", "1b", 0, 0, 0.5], ["Se", "1c", 0.5, 0.5, 0]], "relaxed_in": "r²SCAN+rVV10", "starting_structure": "a calculated one from the Alexandria database"}, "values": {"mean_charges_e": {"Ca": 1.52, "Te": 0.25, "Se": -0.89}, "charges_of_unlike_sites_e": {"Se1": -0.68, "Se2": -1.09}, "mean_basin_volumes_Å3": {"Ca": 14.2, "Te": 28.9, "Se": 31.8}}, "ground_state": {"method": "r²SCAN+rVV10", "program": "our DFT code", "energy_above_hull_meV_per_atom": 99, "magnetic_order": "none"}, "repeats": [{"of": "Bader's analysis", "report": ["The program critic2 divided VASP's r²SCAN+rVV10 density of our DFT code's structure among the atoms by Bader's method.", "Bader charges, in e, as each element's mean: Ca +1.52, Te +0.25 and Se −0.88.", "Where an element's atoms differ, their charges by site are: Se1 −0.68 and Se2 −1.09."]}], "run_times": {"this_property": ["Our DFT code, r²SCAN+rVV10 single point with Bader charges (4 atoms, 2,016 k-points): 29 s on 4 vCPUs (Intel Xeon)."]}}